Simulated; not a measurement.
{"formula": "Ag2InGa2", "space_group": "C2/m", "property": "relaxed structure and formation energy", "method": {"name": "r²SCAN", "program": "dft", "known_error": "On alloys and other crystals with few anions or none in our tests, it missed measured formation enthalpies by 0.05 eV per atom and volumes by 1.5% on average. Its competing phases and elements may have used any of our builds. Put on one zero, their energies agreed within 0.13 meV per atom in nine of ten, but about one magnetic run in fifty ended in another state."}, "notes": ["A learned potential took the relaxation's first steps, and DFT finished it. No distortion of lower symmetry was looked for, except any that an order of spins or orbitals brings, so the crystal may be unstable against one.", "The hull is built from a list of measured and predicted phases of these elements, in the same method. Most of those were relaxed by a learned potential and then loosely by DFT, which in a few left the potential's cell as it was.", "In our tests the cohesive energies of 22 transition metals missed by 0.4 eV per atom on average, and a compound carries its elements' errors in proportion.", "The states at the Fermi level are averaged over about 0.1 eV.", "The formation energy is relative to fcc Ag, tetragonal In and α-Ga."], "values": {"formation_energy_eV_per_atom": 0.058, "energy_above_hull_meV_per_atom": 92, "cohesive_energy_eV_per_atom": 2.71, "band_gap_eV": 0.0, "states_at_fermi_level_per_eV_per_atom": 0.31, "unenhanced_sommerfeld_coefficient_mJ_per_K2_per_mol_of_atoms": 0.74, "density_g_per_cm3": 7.65, "volume_Å3_per_atom": 20.41, "magnetic_order": "none", "dimensions_of_bonding": 3, "is_polar": false, "nearest_neighbours_Å": {"Ga–Ga": 2.55, "Ag–Ga": 2.65, "Ag–In": 2.92}, "neighbours": {"Ag": "4 Ga (2 at 2.65 and 2 at 2.75 Å), 3 Ag (1 at 2.90 and 2 at 2.94 Å) and 2 In at 2.92 Å", "In": "4 Ag at 2.92 Å and 4 Ga (2 at 3.03 and 2 at 3.19 Å)", "Ga": "2 Ga at 2.55 and 2.83 Å, 4 Ag (2 at 2.65 and 2 at 2.75 Å) and 2 In at 3.03 and 3.19 Å"}, "lowest_mixture_of_other_formulas": [{"formula": "Ag3In", "space_group": "Pmmn", "share_of_atoms": 0.48, "formation_energy_eV_per_atom": -0.054, "structure_is_by_analogy": true}, {"formula": "Ga", "share_of_atoms": 0.4}, {"formula": "AgIn2", "space_group": "Fm-3m", "share_of_atoms": 0.12, "formation_energy_eV_per_atom": -0.066, "structure_is_by_analogy": true}], "energy_above_that_mixture_meV_per_atom": 92}, "structure": {"cell": {"a": 5.669, "b": 7.39, "c": 5.079, "beta": 106.44}, "sites": [["Ag", "4g", 0, 0.1964, 0], ["In", "2c", 0, 0, 0.5], ["Ga", "4i", 0.4187, 0, 0.2389]], "relaxed_in": "r²SCAN", "before_relaxation": {"source": "a calculated one from the Alexandria database", "space_group": "C2/m", "cell": {"a": 5.711, "b": 7.49, "c": 5.191, "beta": 107.61}, "sites": [["Ag", "4g", 0, 0.1963, 0], ["In", "2c", 0, 0, 0.5], ["Ga", "4i", 0.423, 0, 0.2382]]}}, "notes_on_the_results": {"notes": ["Another structure of this formula, one built by analogy with a form of Au₂InGa₂, in space group P6_3/mmc, lies 12 meV per atom below the crystal. That structure has a formation energy of 0.047 eV per atom and 20.7 Å³ per atom, and is listed with 10 atoms in its primitive cell. On its own mesh of k-points, that structure's gap is zero in r²SCAN.", "The AgIn₂ in the mixture lies 19 meV per atom below a measured form, which is in space group I4/mcm (COD 1509415).", "No lower state came from starting with parallel spins."]}, "run_times": {"relaxation_and_ground_state": ["The learned potential PET-MAD, first guess at the structure, which DFT may not use (5 atoms): 11 s on 4 vCPUs (AMD EPYC).", "r²SCAN single point, 5 runs (5 atoms): from 8 s (288 k-points, light settings) to 20 s (864 k-points) on 4 vCPUs (AMD EPYC), summing to 62 s.", "r²SCAN relaxation, 2 runs (5 atoms, 5 steps): 11 s (378 k-points) and 17 s (864 k-points) on 16 vCPUs (AMD EPYC).", "r²SCAN single point with band energies (5 atoms, 486 k-points, bands at 636 k-points): 6 s on 16 vCPUs (AMD EPYC).", "Together these used 14 vCPU-minutes."]}}